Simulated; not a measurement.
{"formula": "Nb2CP", "space_group": "P6_3/mmc", "property": "Raman spectrum", "method": {"name": "harmonic modes at Γ, from force constants by perturbation theory in r²SCAN", "program": "The DFT code, with our own scripts for the modes and their symmetries", "known_error": "In our tests on 8 metals, half of 23 measured Raman lines were met within 2.1%, but three were 13 to 15% off."}, "notes": ["The lines' areas aren't calculated.", "The k-points can move a metal's low modes far: in our tests a denser mesh raised one by half in one metal, and made a large imaginary one real in another."], "caution": "Some of these results are doubtful; see the notes after them.", "values": {"lines_allowed_by_symmetry": 4, "strongest_line_cm-1": null, "strongest_line_percent_of_area": null, "strongest_line_efficiency_1e-9_per_cm_per_sr": null, "total_efficiency_1e-9_per_cm_per_sr": null, "lines": [{"frequency_cm-1": 162, "symmetry": "E2g", "kinetic_energy_and_motion": "Nb 79%, P 21%"}, {"frequency_cm-1": 199, "symmetry": "E1g", "kinetic_energy_and_motion": "Nb 100%"}, {"frequency_cm-1": 281, "symmetry": "A1g", "kinetic_energy_and_motion": "Nb 100%"}, {"frequency_cm-1": 312, "symmetry": "E2g", "kinetic_energy_and_motion": "P 79%, Nb 21%"}], "optical_modes_by_where_symmetry_allows_them": {"Raman": "A1g + E1g + 2E2g", "infrared": "2A2u + 2E1u", "neither Raman nor infrared": "2B1g + 2B2u + 2E2u"}}, "structure": {"cell": {"a": 3.305, "c": 11.549}, "sites": [["Nb", "4f", "1/3", "2/3", 0.5996], ["C", "2a", 0, 0, 0], ["P", "2c", "1/3", "2/3", 0.25]], "relaxed_in": "r²SCAN", "starting_structure": "a calculated one from the Materials Project"}, "ground_state": {"method": "r²SCAN", "program": "dft", "energy_above_hull_meV_per_atom": 11, "magnetic_order": "none"}, "notes_on_the_results": {"notes": ["In r²SCAN the crystal has no gap, so any laser would be in resonance.", "A separate calculation of its harmonic spectrum, by frozen waves, found no imaginary mode at its own wavevectors."]}, "run_times": {"this_property": ["r²SCAN DFPT Γ-point phonons with their ground state (8 atoms, 1,125 k-points): 3.3 min on 16 vCPUs (AMD EPYC)."]}}